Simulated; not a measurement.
{"formula": "Dy3AgGeS7", "space_group": "P6_3", "property": "point defect", "of": {"defect": "Fe on Dy's site"}, "method": {"name": "HSE06 supercell at one k-point, with the atoms held where r²SCAN left them after a search in PBEsol, and corrected for its size", "program": "VASP 6.6.1, with our DFT code for the band gap and the permittivities, and pydefect 0.10.1 for the correction", "known_error": "Twelve levels of V to Ni in five semiconductors, none an oxide or halide, lay 0.2 eV too near the valence band on average and up to 0.75."}, "notes": ["Charges from +3 to −3 were calculated, in a supercell of 48 atoms whose images lie 10.0 Å apart. There, at one mean-value k-point, away from Γ, VASP relaxed 42 defect structures with PBEsol, and then, with r²SCAN, the best at each charge that the defect held. A relaxation stops, often at its first step in the second functional, once it is predicted to gain under 4 meV more in the first or 8 meV in the second, and that gain is counted. One that runs out of steps may have up to 50 meV left. The size correction (after Kumagai and Oba) uses a static permittivity of 15.8 to 16.3 by axis.", "Only the nearest neighbours are listed, so longer bonds may be left out.", "The remaining notes are on the crystal's structure and ground state.", "Dy is calculated as trivalent, with its 4f electrons held in the core, so their moment and levels are left out. Its PAW file is pslibrary's, regenerated with an added f projector that was set by agreement with VASP.", "r²SCAN puts Cu's and Ag's filled d levels too high, so such a compound's gap is typically 0.6 to 1.1 eV too narrow, and can close."], "caution": "Some of these results are doubtful; see the notes after them.", "values": {"host_band_gap_eV": 2.92, "stable_charges": [2, 0, -1, -2], "transition_levels": [{"charges": "+2/0", "above_valence_band_eV": 0.34, "below_conduction_band_eV": 2.59}, {"charges": "0/-1", "above_valence_band_eV": 0.5, "below_conduction_band_eV": 2.43}, {"charges": "-1/-2", "above_valence_band_eV": 2.77, "below_conduction_band_eV": 0.16}]}, "structure": {"cell": {"a": 9.981, "c": 5.774}, "sites": [["Ag", "2a", 0, 0, 0], ["Dy", "6c", 0.1332, 0.361, 0.3978], ["Ge", "2b", "1/3", "2/3", 0.813], ["S", "2b", "1/3", "2/3", 0.1919], ["S", "6c", 0.107, 0.275, 0.9366], ["S", "6c", 0.1016, 0.5807, 0.6514]], "relaxed_in": "r²SCAN", "starting_structure": "a guess, made by putting other elements into another crystal's structure, and relaxing or resizing it with learned potentials"}, "ground_state": {"method": "r²SCAN", "program": "our DFT code", "energy_above_hull_meV_per_atom": 10, "magnetic_order_without_4f_moments": "none"}, "notes_on_the_results": {"notes": ["VASP then ran HSE06 on seven of the defect's structures and on the perfect cell, with the atoms held. Those are the states that were stable in r²SCAN or might become so, with any other spin that lay lowest in PBEsol but that neither of the two could hold, and the hybrid hasn't tested any other charge. The valence-band top is the perfect cell's highest level, moved by r²SCAN's step from its k-point to the true top, and the gap of 2.9 eV is HSE06's by our DFT code. The 4f electrons of Dy are held in the core, so any band edge, level or trapping that they would bring is left out.", "As the Fermi level rises through the gap, the defect's charge goes from +2 to 0, then −1, then −2. (+2/0) lies 0.34 eV above the valence-band top and 2.59 eV below the conduction-band bottom. It takes more than one electron at once (negative U), and there the charge +1 lies 0.45 eV higher. (0/−1) lies 0.50 eV above the valence-band top and 2.43 eV below the conduction-band bottom. (−1/−2) lies 2.77 eV above the valence-band top and 0.16 eV below the conduction-band bottom.", "Counting from the valence-band top, the study from r²SCAN's energies, in the same gap, has (+2/+1) at 0.24 eV; (+1/0) at 0.28 eV; (0/−1) at 0.98 eV; (−1/−2) at 2.37 eV.", "At a charge of −1, with four unpaired electrons and 94% of the atoms' spin on one Fe, it has 5 S at 2.32 to 2.68 Å, where Dy had 8 S at 2.77 to 3.20 Å and 1 Ag at 3.21 Å (of which 1 Ag is now 3.59 Å away and 3 S are now 3.69 to 4.00 Å away), and lies 0.9 Å off the site. At a charge of −2, with three unpaired electrons and 96% of the atoms' spin on one Fe, it has 4 S at 2.29 to 2.52 Å, where Dy had 8 S at 2.77 to 3.20 Å and 1 Ag at 3.21 Å (of which 1 Ag is now 3.89 Å away and 4 S are now 3.42 to 4.29 Å away), and lies 1.2 Å off the site. At a charge of 0, with five unpaired electrons and 85% of the atoms' spin on one Fe, it has 5 S at 2.32 to 3.07 Å and 1 Ag at 3.25 Å, where Dy had 8 S at 2.77 to 3.20 Å and 1 Ag at 3.21 Å (of which 3 S are now 3.82 to 3.94 Å away), and lies 0.9 Å off the site. At a charge of +2, with three unpaired electrons and 89% of the atoms' spin on one Fe, it has 6 S at 2.29 to 2.76 Å, where Dy had 8 S at 2.77 to 3.20 Å and 1 Ag at 3.21 Å (of which 1 Ag is now 3.93 Å away and 2 S are now 3.62 to 3.79 Å away), and lies 0.7 Å off the site, and one S atom has moved 1.8 Å off its site, and two S have formed a bond of 2.11 Å.", "At a charge of +3, HSE06 leaves a force of 0.8 eV/Å, net of any in the perfect cell, on an atom of a localised state that misses being stable by 0.25 eV, so that state might gain up to some tenths of an eV by relaxing.", "Where Fe has a partly filled d or f shell, its levels are less sure, since its structures and spins come from semilocal functionals, and a hybrid too can misplace such a shell. That near the conduction-band bottom, and at so high a charge, (−1/−2) may not lie in the gap at all, given the error of the correction for the cell's size.", "HSE06 often makes so wide a gap too narrow, by a few tenths of an eV or, in the widest, by over 2 eV, so levels may lie further from one edge or both than is given, and one just inside the true gap may be missed."]}, "run_times": {"this_property": ["Our DFT code, r²SCAN single point (24 atoms, 36 k-points): 14 s on 4 vCPUs (AMD EPYC).", "Our DFT code, HSE06 single point with band energies (24 atoms, 36 k-points, bands at 4 k-points): 11 min on 16 vCPUs (Intel Xeon).", "Our DFT code, r²SCAN single point with band energies (24 atoms, 45 k-points, bands at 4 k-points): 22 s on 4 vCPUs (AMD EPYC).", "Our DFT code, r²SCAN DFPT Γ-point phonons, permittivity and Born charges with their ground state (24 atoms, 45 k-points, 288-point k-mesh for the field's response in a reduced basis): 26 min on 16 vCPUs (Intel Xeon).", "pydefect, finite-size charge corrections, 54 runs: 1 to 5 s each on 4 vCPUs, summing to 2.4 min.", "Its runs, timed or not, include those on the perfect crystal, and the semilocal search for the defect's structures."]}}